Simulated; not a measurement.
{"formula": "As2Te3", "space_group": "C2/m", "property": "a dopant's or impurity's charge states, levels and formation energy", "of": {"defect": "interstitial Fe"}, "series": ["Guests between the atoms in As2Te3 (C2/m)", "Fe between the atoms in different crystals"], "results": {"r²SCAN+rVV10": {"method": {"name": "r²SCAN+rVV10 supercell at one k-point, searched from several starting structures in PBEsol, corrected for its size, and set against HSE06's band edges", "program": "VASP 6.6.1 for the supercells and the alignment of the band edges, and our DFT code for the host's permittivities, gap in HSE06 and competing phases, with our own scripts for the search, the relaxations and the size correction", "known_error": "As it's run here, against 10 measured levels of interstitials (all in Si or Ge), this method was 0.08 eV off on average, or 7% of the gap (18% at worst), where guessing mid-gap is 27% off. Any that it didn't find in the gap (2) count as at its edge. That passed our mark. For impurities of all sorts it missed our pass mark in Ge, since it lacked over a fifth of the levels and it often mistook the change from one guest to another: 29 levels were 24% of the gap off on average, and mostly too high. The tests of the method as it's run here weren't blind: the calculation, and our rules for which values count, were refined after results on those cases had been seen, though nothing was fitted to them. Formation energies were checked only for 8 interstitial 3d metals in Si, and were 0.43 eV (16%) from measured ones on average, and mostly too low.", "formation_energies": "They are VASP's, and aren't shifted to our DFT code's, since no repeat in that code gave one. Only one of the host's elements is set by our DFT code's formation energy of the host. VASP's PAW files here are lighter, and on 247 binary compounds such files' formation energies differed from our DFT code's by 2% on average, but by up to 0.6 eV an ion in oxides."}, "values": {"stable_charges": null, "transition_levels": null, "formation_energy_with_fermi_level_at_valence_band_top_eV": null, "formation_energy_with_fermi_level_in_mid_gap_eV": null}}, "HSE06": {"method": {"name": "HSE06 supercell at one k-point, with the atoms relaxed from where r²SCAN+rVV10 left them after a search in PBEsol, and corrected for its size", "program": "Our DFT code, after the semilocal runs in VASP 6.6.1, with our own scripts for the search, the relaxations and the size correction", "known_error": "As it's run here, against 9 measured levels of interstitials (all in Si or Ge), this method was 0.13 eV off on average, or 12% of the gap (28% at worst), where guessing mid-gap is 26% off. Any that it didn't find in the gap (2) count as at its edge. That missed our pass mark, since it lacked over a fifth of the levels. It gave no value for 1 more. For impurities of all sorts it missed our pass mark in Ge, since it lacked over a fifth of the levels and it often mistook the change from one guest to another: 30 levels were 24% of the gap off on average, and mostly too high. The tests of the method as it's run here weren't blind: the calculation, and our rules for which values count, were refined after results on those cases had been seen, though nothing was fitted to them."}, "values": {"stable_charges": null, "transition_levels": null}}, "DD-RSH-CAM": {"method": {"name": "DD-RSH-CAM supercell at one k-point, with the atoms relaxed from where r²SCAN+rVV10 left them after a search in PBEsol, and corrected for its size", "program": "Our DFT code, after the semilocal runs in VASP 6.6.1, with our own scripts for the search, the relaxations and the size correction", "known_error": "As it's run here, against 9 measured levels of interstitials (all in Si or Ge), this method was 0.23 eV off on average, or 20% of the gap (54% at worst), and mostly too high, where guessing mid-gap is 26% off. Any that it didn't find in the gap (2) count as at its edge. That missed our pass mark, since it lacked over a fifth of the levels. It gave no value for 1 more. For impurities of all sorts it missed our pass mark in Ge, since it lacked over a fifth of the levels and it often mistook the change from one guest to another: 30 levels were 23% of the gap off on average, and mostly too high. The tests of the method as it's run here weren't blind: the calculation, and our rules for which values count, were refined after results on those cases had been seen, though nothing was fitted to them."}, "values": {"stable_charges": null, "transition_levels": null}}}, "explaining_quantities": {"about": "These are for the first supercell, and the charges that came out stable, except those whose energy is only an estimate. Each functional relaxes from the last one's structure, and stops once it's predicted to gain under 8 meV more (16 in r²SCAN, after its first step), so distances may be a few hundredths of an Å off its own minimum, or still the last one's. One k-point can split bonds that should be equal, by as much as 6% for a soft centre in a narrow gap, and so a splitting of that size doesn't show a real distortion. A guest's move off its site may be false too. Orbitals are Kohn–Sham ones at the supercell's one k-point, which misses the band edges, and count from that functional's own valence-band top with no correction for the cell's charge, so they aren't transition levels. The nearest atoms needn't all be bonded.", "host_band_edges_on_r²SCAN+rVV10's_structure_with_the_mean_potentials_aligned": {"r²SCAN+rVV10": {"valence_band_top_eV": 0.0}, "HSE06": {"valence_band_top_eV": -0.15, "conduction_band_bottom_eV": 0.61}}, "r²SCAN+rVV10": {"moments_and_shares": "within VASP's atomic spheres", "by_charge": {"+2": {"is_settled": false, "nearest_atoms_Å": {"As": [2.56, 2.57], "Te": [2.49, 2.62, 2.91, 2.92]}, "largest_move_of_a_host_atom_Å": 0.55, "the_cell's_moment_μB": 4, "moment_on_the_guest_μB": 2.99, "highest_filled_orbital": {"eV": -0.08, "percent_on_the_guest": 11}, "lowest_empty_orbital": {"eV": 0.43, "percent_on_the_guest": 31}}, "+1": {"is_settled": false, "nearest_atoms_Å": {"As": [2.55, 2.56], "Te": [2.5, 2.62, 2.86, 2.88]}, "largest_move_of_a_host_atom_Å": 0.53, "the_cell's_moment_μB": 3, "moment_on_the_guest_μB": 2.76, "highest_filled_orbital": {"eV": 0.25, "percent_on_the_guest": 42}, "lowest_empty_orbital": {"eV": 0.59, "percent_on_the_guest": 26}}, "0": {"is_settled": false, "nearest_atoms_Å": {"As": [2.46, 2.51], "Te": [2.55, 2.63, 2.68]}, "largest_move_of_a_host_atom_Å": 0.45, "the_cell's_moment_μB": 2, "moment_on_the_guest_μB": 2.34, "highest_filled_orbital": {"percent_on_the_guest": 55}, "lowest_empty_orbital": {"percent_on_the_guest": 3}}}}, "HSE06": {"moments_and_shares": "Hirshfeld's and Voronoi's, in our DFT code", "by_charge": {"+2": {"is_settled": false, "nearest_atoms_Å": {"Te": [2.71, 2.8, 2.8], "As": [2.69, 2.69, 2.95]}, "largest_move_of_a_host_atom_Å": 0.84, "the_cell's_moment_μB": 4, "moment_on_the_guest_μB": 3.38, "highest_filled_orbital": {"eV": -0.16, "percent_on_the_guest": 3}, "lowest_empty_orbital": {"eV": 0.95, "percent_on_the_guest": 4}}, "+1": {"is_settled": false, "nearest_atoms_Å": {"Te": [2.54, 2.65, 2.69]}, "largest_move_of_a_host_atom_Å": 0.61, "the_cell's_moment_μB": 3, "moment_on_the_guest_μB": 3.08, "highest_filled_orbital": {"eV": -0.13, "percent_on_the_guest": 1}, "lowest_empty_orbital": {"eV": 0.88, "percent_on_the_guest": 4}}, "-2": {"is_settled": false, "nearest_atoms_Å": {"As": [2.44], "Te": [2.71, 2.72]}, "largest_move_of_a_host_atom_Å": 1.26, "the_cell's_moment_μB": 2, "moment_on_the_guest_μB": 2.55, "highest_filled_orbital": {"eV": 0.01, "percent_on_the_guest": 3}, "lowest_empty_orbital": {"eV": 0.95, "percent_on_the_guest": 10}}}}}, "structure": {"host": {"relaxed_in": "r²SCAN+rVV10", "relaxed_by": "our DFT code", "cell": {"a": 14.613, "b": 4.022, "c": 9.989, "beta": 94.73}, "sites": [["As", "4i", 0.1175, 0, 0.4386], ["As", "4i", 0.2951, 0, 0.8586], ["Te", "4i", 0.1283, 0, 0.9679], ["Te", "4i", 0.2785, 0, 0.3361], ["Te", "4i", 0.4653, 0, 0.7121]], "starting_structure": "a measured one from the Crystallography Open Database"}, "defect_in_r²SCAN+rVV10": {"supercell_vectors_Å": [[-0.856, 0.0, 9.952], [7.307, -10.054, 0.024], [7.307, 10.054, 0.024]], "the_16_nearest_atoms_from_the_guest_by_charge_Å": {"+2, not settled": [["As", -0.99, -0.01, 2.22], ["Te", 1.99, -0.01, 1.49], ["As", 0.96, 2.27, -0.7], ["As", 0.95, -2.28, -0.7], ["Te", -0.34, -0.01, -2.6], ["Te", -2.06, 1.93, 0.71], ["Te", -2.07, -1.94, 0.7], ["As", 2.24, -0.01, -3.53], ["Te", 3.35, -2.06, -1.74], ["Te", 3.35, 2.05, -1.75], ["Te", -4.09, 0.0, -1.81], ["Te", 1.48, 4.01, 1.33], ["Te", 1.46, -4.02, 1.33], ["Te", -0.19, 3.98, -2.43], ["As", -1.02, 4.02, 2.12], ["As", -1.05, -4.04, 2.11]], "+1, not settled": [["As", -0.97, -0.01, 2.19], ["Te", 2.03, -0.01, 1.45], ["As", 1.02, 2.23, -0.7], ["As", 1.02, -2.24, -0.7], ["Te", -0.27, -0.02, -2.6], ["Te", -2.03, 1.91, 0.65], ["Te", -2.03, -1.93, 0.65], ["As", 2.31, -0.01, -3.55], ["Te", 3.43, 2.03, -1.76], ["Te", 3.43, -2.05, -1.76], ["Te", -4.06, -0.01, -1.83], ["Te", 1.5, 4.0, 1.33], ["Te", 1.5, -4.02, 1.33], ["As", -1.03, 3.99, 2.07], ["As", -1.03, -4.02, 2.07], ["Te", -0.13, 3.94, -2.45]], "0, not settled": [["As", -0.76, 2.1, 0.86], ["As", 0.53, -0.06, -2.4], ["As", -1.26, -2.04, 0.76], ["Te", -2.44, -0.17, -0.72], ["Te", 1.49, -2.16, 0.02], ["Te", 1.72, 2.05, 0.02], ["Te", 0.6, -0.09, 2.99], ["As", 3.11, -0.08, 2.27], ["Te", 3.11, -0.06, -3.1], ["Te", -0.28, 2.04, -3.89], ["Te", -0.3, -2.16, -3.85], ["Te", -1.92, 3.92, -0.79], ["As", 0.74, -4.09, -1.92], ["As", 0.77, 4.08, -2.04], ["Te", -2.02, -4.14, -0.78], ["Te", -3.04, -0.04, 3.81]]}}}, "notes": {"on all the methods": ["Charges from +4 to −4 were calculated, in a supercell of 50 atoms whose images lie 10.0 Å apart. There, at one mean-value k-point, away from Γ, VASP relaxed 88 defect structures with PBEsol, and then, with r²SCAN+rVV10, the best at each charge that the defect held. A relaxation stops, often at its first step in the second functional, once it is predicted to gain under 4 meV more in the first or 8 meV in the second (16 after its first step), and that gain is counted. One that runs out of steps may have up to 50 meV left. The size correction (after Kumagai and Oba) uses a static permittivity of 21 to 140 by axis.", "Only its likeliest places were calculated, so a lower one may have been missed.", "A guest that takes a host atom's site, and leaves that atom between the others, can count as this defect too, but the search often misses such forms. The values aren't compared with those of the two as separate defects, which may cost less.", "Every value leaves out spin–orbit coupling, which in r²SCAN+rVV10 narrows the host's gap by 0.14 eV (26%).", "The host was relaxed with its symmetry kept. On a coarser k-mesh that both codes took, VASP's gap with the supercell's PAW files differs from our DFT code's in HSE06 by −0.042 eV (−5.5%), and in DD-RSH-CAM by −0.019 eV (−3.1%). The conduction-band bottom is set by our DFT code's gap, so depths below it from VASP's cells would change by as much against VASP's own.", "DD-RSH-CAM's share of exact exchange comes from the electronic permittivity in r²SCAN, and wasn't made self-consistent. Fitted to the screening in the random-phase approximation on r²SCAN's bands, its inverse range is 1.20 Å⁻¹.", "The search can miss a lower structure. In the quickest 59 settled defects of a random sample, twelve further random starting structures at each charge that they held lowered the least energy at some Fermi level by over 0.1 eV in 8, in r²SCAN's first supercell, and by up to 1.3 eV (26% of that gap). This record's search had no such random structures.", "These energies are the first supercell's alone, at one k-point. ", "To scale any error here, 0.1 eV is 13% of this crystal's gap in HSE06. The tests and other runs of ours that the methods' notes cite mostly used earlier builds of the programs."], "on r²SCAN+rVV10": ["At a charge of −2, HSE06's search found another spin lower, by up to 1.01 eV. That may not have been run or counted in r²SCAN, so its energy there may be too high, and a level wrong or missing.", "The band edges are HSE06's, by our DFT code, 0.8 eV apart, with the top placed by VASP. Aligned by the mean electrostatic potential, HSE06's valence-band top lies 0.15 eV below r²SCAN+rVV10's, and its conduction-band bottom 0.09 eV above r²SCAN+rVV10's, whose gap is 0.52 eV with the supercell's settings. Unless it is said below, a deep level stays put while those edges move, so its depth changes by that edge's shift.", "The defect's levels aren't settled, since at a charge of +4, −3 and −4 a rearrangement reached the far half of the cell. Started from the same rearrangement, the perfect supercell gains nothing that matters in PBEsol, so the rearrangement is the defect's own, and reaches too far for this cell.", "The study goes on without counting those runs of the defect, so none of the numbers below is settled. That leaves no calculated state at a charge of −3 and −4, though one there may be stable. It may lie far lower, so any formation energy below may be far too high, and any charge beyond those that were calculated is a guess. As the Fermi level rises through the gap, the defect's charge goes from +2 to +1, then 0. (+2/+1) lies 0.46 eV above the valence-band top and 0.30 eV below the conduction-band bottom. (+1/0) lies 0.46 eV above the valence-band top and 0.30 eV below the conduction-band bottom.", "Formation energy, not settled: 1.28 eV with the Fermi level in mid-gap (0.52 eV at the valence-band top and 1.45 eV at the conduction-band bottom), under the conditions of growth that favour the defect most, with a chemical potential, counted from the element at 0 K, of −0.48 eV for Fe, in equilibrium with elemental Te and solid FeAs₂ from the Materials Project.", "At a charge of +1 the defect can capture a hole from the valence-band top, which frees 0.46 eV. Its luminescence isn't settled, since its levels aren't, so these numbers are only for information. The atoms then move, by 2.6 amu^½ Å in mass-weighted distance, and give 0.10 eV to phonons, so the emission peaks at 0.36 eV. Of that relaxation, 0.05 eV is the correction for the cell's size, mostly for the ions' polarisation beyond it. The motion and its forces are only those within the cell. They relax too little within the cell for the phonons' energy to be told from noise, but by a classical estimate the band is 0.17 eV wide at half its height at 300 K. As it came, that energy is 15 meV, for a Huang–Rhys factor of 6.6, which is only for information. The two states' parabolas cross 0.33 eV up, which is the classical barrier to capture without light. Any error in HSE06's gap passes into these energies.", "At a charge of +4, +2, −1, −2, −3 and −4 at least one starting structure didn't settle, or moved atoms too far out for this cell, and is left out. Where Fe has a partly filled d or f shell, its levels are less sure, since r²SCAN misplaces such a shell.", "These further numbers aren't settled. States at a charge of +4, −3 and −4 aren't counted, since a rearrangement reached the far half of the cell. If they are counted, then by r²SCAN+rVV10's own states, at +4, +3, +2, +1, 0, −1, −2, −3 and −4, (0/−3) lies 0.11 eV below the conduction-band bottom, the uncounted state at a charge of +4 misses being stable by 0.27 eV and the uncounted state at a charge of −4 misses being stable by 0.50 eV.", "The chemical potentials rest on energies at 0 K in r²SCAN+rVV10, by our DFT code, of the elements, the host and any competing phases, each relaxed within its symmetry and searched for lower magnetic states in small cells. Those phases were picked from lists of known and predicted crystals by earlier calculations and learned potentials' estimates, so one may have been missed. Unmeasured cells that seem to be only the host with a little of the guest weren't counted.", "Only the nearest neighbours are listed, so longer bonds may be left out."], "on HSE06": ["The defect's levels aren't settled, since at a charge of +4, −3 and −4 a rearrangement reached the far half of the cell. Started from the same rearrangement, the perfect supercell gains nothing that matters in PBEsol, so the rearrangement is the defect's own, and reaches too far for this cell. The study goes on without counting those runs of the defect, so none of the numbers below is settled. That leaves no calculated state at a charge of −3 and −4, though one there may be stable. It may lie far lower, so any formation energy below may be far too high, and any charge beyond those that were calculated is a guess.", "Our DFT code then relaxed the perfect cell and twelve of the defect's structures in HSE06, on the same lattice but without dispersion forces. The perfect cell's atoms moved by up to 0.03 Å, which gained 0.08 eV, and the defect's structures were given the same moves beforehand. The valence-band top and the gap of 0.73 eV are HSE06's by our DFT code for the crystal's own cell, whose atoms were relaxed likewise, but on a k-mesh and with its symmetry kept. That narrowed the gap by 0.03 eV.", "At each structure's end our DFT code searched for a lower electronic state, with the net spin free. The atoms were held in that search, so it can miss a state that is lower only once they have moved. At a charge of +4 the state that counts is that search's, with four unpaired electrons, and lies 1.35 eV below the state with no net spin from which the search began, which is part of its gain on relaxing. At a charge of −2 the state that counts is that search's, with two unpaired electrons, and lies 1.01 eV below the state with no net spin from which the search began, which is part of its gain on relaxing.", "As the Fermi level rises through the gap, the defect's charge goes from +2 to +1, then −2. (+2/+1) lies 0.50 eV above the valence-band top and 0.23 eV below the conduction-band bottom. (+1/−2) isn't settled: at a charge of 0, a further electron may well be held like the one before it, but this method can't show by how much. The charge of +1 may not be stable at all, since the state at a charge of −1 may lie lower. The charge of −2 may not be stable at all, since the state at a charge of 0 may lie lower.", "Counting from the valence-band top, the study from r²SCAN+rVV10's energies, in HSE06's gap of 0.76 eV on r²SCAN's structure, has (+2/+1) at 0.46 eV; (+1/0) at 0.46 eV.", "The defect's own relaxation in HSE06 gained 1.48 eV at +4, 0.33 eV at +3, 0.35 eV at +2, 0.46 eV at +1, 0.09 eV at 0 and 1.53 eV at −2.", "At a charge of +1 the defect can capture a hole from the valence-band top, which frees 0.50 eV. Its luminescence isn't settled, since its levels aren't, so these numbers are only for information. The atoms then move, by 19.0 amu^½ Å in mass-weighted distance, and give 0.62 eV to phonons, which is more than that, so it gives off no light. Of that relaxation, 0.11 eV is the correction for the cell's size, mostly for the ions' polarisation beyond it. The motion and its forces are only those within the cell. By the forces that set off that motion, the phonons' mean energy is 7 meV, and so the Huang–Rhys factor is 85. The two states' parabolas cross 0.01 eV up, which is the classical barrier to capture without light. Any error in HSE06's gap passes into these energies.", "At a charge of +4, +2, −1, −2, −3 and −4 at least one starting structure didn't settle, or moved atoms too far out for this cell, and is left out. Where Fe has a partly filled d or f shell, its levels are less sure, since its starting structures and spins come from semilocal functionals, and a hybrid too can misplace such a shell.", "These further numbers aren't settled. States at a charge of +4, −3 and −4 aren't counted, since a rearrangement reached the far half of the cell before the hybrid's own relaxation. If they are counted, then by HSE06's own states, at +4, +3, +2, +1, 0, −2, −3 and −4, (+1/−3) lies 0.10 eV below the conduction-band bottom, (+1/0) lies 0.20 eV inside the conduction band, the uncounted state at a charge of +4 misses being stable by 0.33 eV and the uncounted state at a charge of −4 misses being stable by 1.64 eV.", "Only the nearest neighbours are listed, so longer bonds may be left out."], "on DD-RSH-CAM": ["The defect's levels aren't settled, since at a charge of +4, −3 and −4 a rearrangement reached the far half of the cell. Started from the same rearrangement, the perfect supercell gains nothing that matters in PBEsol, so the rearrangement is the defect's own, and reaches too far for this cell. The study goes on without counting those runs of the defect, so none of the numbers below is settled. That leaves no calculated state at a charge of −3 and −4, though one there may be stable. It may lie far lower, so any formation energy below may be far too high, and any charge beyond those that were calculated is a guess.", "Our DFT code then relaxed the perfect cell and twelve of the defect's structures in DD-RSH-CAM, on the same lattice but without dispersion forces. The perfect cell's atoms moved by up to 0.02 Å, which gained 0.01 eV, and the defect's structures were given the same moves beforehand. The valence-band top and the gap of 0.60 eV are DD-RSH-CAM's by our DFT code for the crystal's own cell, whose atoms were relaxed likewise, but on a k-mesh and with its symmetry kept. That hardly changed the gap. DD-RSH-CAM's share of exact exchange falls from 100% at short range to 3% at long range, which is the inverse of the crystal's electronic permittivity, and is half way between at 0.4 Å.", "At each structure's end our DFT code searched for a lower electronic state, with the net spin free. The atoms were held in that search, so it can miss a state that is lower only once they have moved. At a charge of −2 the state that counts is that search's, with four unpaired electrons, and lies 2.99 eV below the state with no net spin from which the search began, which is part of its gain on relaxing.", "Its levels in DD-RSH-CAM aren't settled, since not every run finished soundly.", "Counting from the valence-band top, the study from r²SCAN+rVV10's energies, in HSE06's gap of 0.8 eV, has (+2/+1) at 0.46 eV; (+1/0) at 0.46 eV. That puts (+2/+1) 0.30 eV and (+1/0) 0.30 eV below HSE06's conduction-band bottom.", "These further numbers aren't settled. States at a charge of +4 and −4 aren't counted, since a rearrangement reached the far half of the cell before the hybrid's own relaxation. A state at a charge of −3 isn't counted, since a rearrangement reached the far half of the cell before the hybrid's own relaxation, and some of the charge is in a band. A state at a charge of 0 isn't counted, since our DFT code's search led to an electronic state 2.22 eV lower, for which there is no sound result. If they are counted, then by DD-RSH-CAM's own states, at +4, +3, +2, +1, 0, −2, −3 and −4, (+2/−2) lies 0.20 eV below the conduction-band bottom, the uncounted state at a charge of +4 misses being stable by 0.39 eV, the uncounted state at a charge of −3 misses being stable by 0.92 eV, the uncounted state at a charge of −4 misses being stable by 0.62 eV and the uncounted state at a charge of 0 misses being stable by 3.66 eV. The energy of so spread an electron depends on the cell. At its one k-point, the perfect crystal's lowest empty level lies 0.14 eV above the conduction-band bottom, and the electron gains up to 0.06 eV by exchange with itself."]}, "run_times": ["HSE06 single point, with a search for lower states, in our DFT code, 2 runs (50 to 51 atoms): 439 to 1,803 s each on 8 vCPUs (Intel Xeon).", "HSE06 relaxation, with a search for lower states, in our DFT code, 14 runs (50 to 51 atoms): 617 to 10,166 s each on 8 vCPUs (AMD EPYC, Intel Xeon).", "HSE06 band edges of the host in our DFT code, 2 runs (10 atoms): 55 to 85 s each on 16 vCPUs (AMD EPYC, Intel Xeon).", "HSE06 relaxation of the host's own cell in our DFT code (10 atoms): 131 s on 8 vCPUs (Intel Xeon).", "DD-RSH-CAM single point, with a search for lower states, in our DFT code (50 atoms): 779 s on 8 vCPUs (Intel Xeon).", "DD-RSH-CAM relaxation, with a search for lower states, in our DFT code, 12 runs (50 to 51 atoms): 463 to 27,400 s each on 8 vCPUs (AMD EPYC, Intel Xeon).", "DD-RSH-CAM band edges of the host in our DFT code, 2 runs (10 atoms): 92 to 96 s each on 16 vCPUs (Intel Xeon).", "DD-RSH-CAM relaxation of the host's own cell in our DFT code (10 atoms): 118 s on 8 vCPUs (Intel Xeon).", "DD-RSH-CAM relaxation, with a search for lower states, in our DFT code, which ended unfinished: 21,606 s on 8 vCPUs (Intel Xeon)."]}